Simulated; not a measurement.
{"formula": "NaTlSrCl6", "space_group": "P-31c", "property": "Bader charges", "method": {"name": "r²SCAN+rVV10, with Bader's analysis of the density", "program": "our DFT code", "known_error": "In our tests on over 100 crystals, our DFT code's and VASP's mean charges of an element differed by 0.01 e in the median, and by about 0.3 e at most, in perchlorates, where our DFT code's match a calculation with all the electrons."}, "notes": ["A Bader charge is not an oxidation state: in a salt it's usually smaller, and in an alloy it also counts how the atoms share the space.", "Our own script averages the atoms' charges, and gives any maximum of the density on a bond between two like atoms of a non-metal or metalloid to those atoms.", "The values leave out spin–orbit coupling.", "The remaining notes are on the crystal's structure and ground state.", "The gap of a halide in r²SCAN+rVV10 is typically 25 to 35% too narrow, by our tests."], "structure": {"cell": {"a": 7.011, "c": 11.819}, "sites": [["Na", "2b", 0, 0, 0], ["Tl", "2c", "1/3", "2/3", 0.25], ["Sr", "2d", "2/3", "1/3", 0.25], ["Cl", "12i", 0.031, 0.3591, 0.1237]], "relaxed_in": "r²SCAN+rVV10", "starting_structure": "a calculated one from the Alexandria database"}, "values": {"mean_charges_e": {"Na": 0.89, "Tl": 1.41, "Sr": 1.64, "Cl": -0.66}, "mean_basin_volumes_Å3": {"Na": 9.7, "Tl": 17.6, "Sr": 19.0, "Cl": 33.9}}, "ground_state": {"method": "r²SCAN+rVV10", "program": "our DFT code", "energy_above_hull_meV_per_atom": 39, "magnetic_order": "none"}, "run_times": {"this_property": ["Our DFT code, r²SCAN+rVV10 single point with Bader charges (18 atoms, 81 k-points): 38 s on 4 vCPUs (Intel Xeon)."]}}